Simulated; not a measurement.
{"formula": "YbAlAsO", "space_group": "Pmc2_1", "property": "effective masses", "method": {"name": "r²SCAN without spin–orbit coupling or phonons, as the bare bands' conductivity masses, averaged over each edge's carriers at 300 K", "program": "The DFT code and BoltzTraP2 26.3.1"}, "notes": ["A carrier's mass is the harmonic mean over directions.", "The distance to the next band is the least at one k-point, among the states within 0.1 eV of the edge.", "Spin–orbit coupling on its heavy atoms can change the masses markedly.", "r²SCAN puts ytterbium's filled 4f states too high, so the holes here may be theirs where a real crystal's aren't.", "Coordinates of k are in the reciprocal axes of the conventional cell.", "The remaining notes are on the crystal's structure and ground state.", "r²SCAN binds trivalent Yb too weakly, by about 0.6 eV for each Yb atom beyond its usual error, and divalent YbCl₂ by 0.4, in our tests against measurement.", "r²SCAN puts ytterbium's filled 4f states too high, so the real gap may be much wider than r²SCAN's.", "With spin–orbit coupling a gap in r²SCAN is usually too narrow, so it needn't be nearer the real one than the gap without."], "caution": "Some of these results are doubtful; see the notes after them.", "structure": {"cell": {"a": 4.132, "b": 6.661, "c": 5.725}, "sites": [["Yb", "2a", 0, 0.2204, 0], ["Al", "2b", 0.5, 0.3867, 0.3863], ["As", "2a", 0, 0.2191, 0.5023], ["O", "2b", 0.5, 0.3853, 0.0619]], "relaxed_in": "r²SCAN", "starting_structure": "a calculated one from the Open Quantum Materials Database"}, "values": {"electron_mass_mₑ": 0.33, "electron_masses_by_direction_mₑ": {"along a": 0.26, "along c": 0.34, "along b": 0.45}, "electron_density_of_states_mass_mₑ": 0.81, "effective_density_of_conduction_states_at_300_K_per_cm3": 1.8e+19, "conduction_bottom_at": "Γ", "distance_to_the_next_conduction_band_eV": 0.18, "hole_mass_mₑ": 10, "hole_masses_by_direction_mₑ": {"along c": 6.0, "along b": 10, "along a": 39}, "hole_density_of_states_mass_mₑ": 11, "effective_density_of_valence_states_at_300_K_per_cm3": 8.7e+20, "valence_top_at": "near k = (0.5, 0.07, 0)", "distance_to_the_next_valence_band_eV": 0.0}, "ground_state": {"method": "r²SCAN", "program": "dft", "energy_above_hull_meV_per_atom": 157, "magnetic_order": "none"}, "notes_on_the_results": {"notes": ["The gap of these bands, 0.16 eV, is well under HSE06's, 1.35, so a light band's mass is probably too light.", "The remaining notes are on the crystal's structure and ground state.", "Spin–orbit coupling takes the ground state's density of states at the Fermi level from 0.00 to 1.44 per eV per atom."], "on_the_method": {"known_error": "We have no test on bands as narrow as its holes', whose masses depend strongly on the functional, and whose real carriers often hop as small polarons."}}, "run_times": {"this_property": ["r²SCAN single point with band energies, 2 runs (8 atoms, 144 k-points): 24 s (bands at 69 k-points) and 25 s (bands at 1 k-point) on 4 vCPUs (Intel Xeon).", "r²SCAN single point with band energies, 5 runs (8 atoms, 144 k-points): from 9 s (bands at 210 k-points) to 14 s (bands at 320 k-points) on 16 vCPUs (Intel Xeon), summing to 62 s.", "BoltzTraP2, band interpolation and Boltzmann transport (8 atoms, 16 bands, 754 irreducible k-points): 36 s on 4 vCPUs (Intel Xeon).", "Together these used 22 vCPU-minutes."]}}